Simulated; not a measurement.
{"material": "amorphous SiO₂/largely crystalline HfO₂ with an oxide layer of In, at 3.6×10¹⁴ cations/cm²", "family": "thinner and thicker dipole layers between amorphous silica and largely crystalline hafnia", "design": {"dopant": "In", "codopant": null, "share": 50, "cations": 4}, "added_cations_1e14_per_cm2": {"In": 3.63}, "method": "Learned potentials made this structure. NEP89 quenched the two films, and PET-MAD relaxed them, and then, with every mass set to 25 u, melted the middle of the stack at 5000 K, held it at 3200 K for 4.5 ps, cooled it to 1400 K in 9 ps and then to 100 K, and relaxed it. r²SCAN at 500 eV (PAW, Γ point, dipole correction) then relaxed it for up to 12 steps, towards 0.12 eV/Å. Atoms tagged 0 stayed where the potentials put them, and those tagged 2 moved as one body. The undoped stacks' and crystalline oxides' values were calculated beforehand in the DFT code, with the same PAW files. A threshold shift is the vacuum step of a blank, which is the same stack with a layer of HfO₂, less this stack's. The blank's layer has as many cations as this one. What HSE06 adds to the blank is taken from a blank with eight. No cell was tested for whether bonds still join the silica to the hafnia.", "check_against_measurements": "At this dose the method failed its check. With La, Al and Y, mean shifts from the blank were 0.165 V off, where predicting no shift gives 0.166, though the three came out in the measured order. From the stack with no layer, which wasn't the check's zero, they were 0.05 V off. The measured values were interpolated or scaled from other doses, and the other elements and quantities are unchecked at this one. No measured shift was compared for In.", "limits": "There is no silicon channel, gate metal or fixed charge, and the layer was put at the interface by hand. The potentials have no explicit long-range electrostatics. PET-MAD's energies favour large dipoles more than r²SCAN's do, so it probably exaggerates differences between layers. The slab's free faces can set its gap. The melt's height is fixed by an assumed volume for each oxide, which the added thickness mostly repeats.", "note": "This is one small glass. Its step scatters from glass to glass by 0.6 to 1.2 V, depending on the layer, so only the mean of many is a prediction. A state's shares are as the DFT code divides it among the atoms, and another division would give other shares.", "zero_of_the_shifts": "The blank only adds HfO₂ to HfO₂, which should shift nothing, yet its vacuum step lies 0.21 ± 0.05 V from that of the stack with no layer, for an unknown cause. So the zero of these shifts is unsure by about that much, and those from the blank were mostly more negative than the measured ones. This layer's mean shift is negative from the blank and positive from the stack with no layer, so the calculation doesn't show which way it moves a threshold.", "threshold_shift_of_all_cells_V": {"mean": -0.152, "standard_error": 0.062, "cells": 127, "mean_from_the_stack_with_no_layer": 0.06}, "r2SCAN": {"vacuum_step_hafnia_less_silica_eV": -1.319, "slab_gap_eV": 3.47, "highest_filled_state_shares": {"O": 0.93, "Si": 0.0, "Hf": 0.05, "In": 0.01}, "lowest_empty_state_shares": {"O": 0.57, "Si": 0.03, "Hf": 0.12, "In": 0.28}, "threshold_shift_V": -0.277, "largest_force_left_eV_per_angstrom": 0.071, "dopants": {"In": {"effective_coordination_number": 4.79, "oxygen_bond_angstrom": 2.13, "share_of_its_oxygens_on_Si": 0.43, "share_of_its_oxygens_on_Hf": 0.57}}, "Si_O_Si_bridges": 44, "oxygens_on_one_Si": 8, "O_O_bonds": 0}, "structure_from_the_learned_potentials": {"cell_angstrom": [10.5, 10.5, 28.0], "elements": "O O Si O O O O O O Si Si O Si Si Si O O O Si O O O Si O O O Si Si O O Si O O O Si O Si O O Si O O O O O Si O Si O Si Si O O Si Si Si O O O O O Si O O O O Si Si O O O O Hf O O Hf Hf O O Hf O O O Hf O O O O O O O O O Hf O O O Hf Hf O O Hf O Hf O O Hf O Hf O Hf O O O Hf O Hf Hf O O O O O Hf Hf O Hf Hf Hf Hf O O O O O O Hf O O O O Hf O O O O In O O In O In In O", "tags": "0111101110000010111110111110000101101110001000100110001101101110110101012112212111112221121122221122211112222121211112222211211211111122112222221111111111", "positions_angstrom": [[4.499, 5.243, 8.293], [1.427, 3.014, 14.859], [4.464, 3.483, 11.979], [6.847, 7.187, 13.393], [5.32, 7.361, 18.419], [5.368, 9.921, 8.123], [7.54, 5.183, 16.638], [9.748, 0.252, 10.767], [9.566, 5.841, 11.257], [0.792, 3.009, 8.944], [7.914, 2.068, 6.669], [8.447, 5.785, 8.803], [2.76, 0.124, 5.929], [0.438, 2.083, 6.159], [8.735, 6.702, 10.149], [2.792, 8.955, 5.516], [1.53, 6.334, 12.261], [9.631, 8.115, 10.107], [0.014, 5.787, 12.552], [7.277, 7.086, 10.754], [0.539, 9.14, 12.314], [0.823, 3.657, 5.774], [4.106, 8.864, 11.364], [6.121, 1.17, 10.154], [8.375, 8.943, 12.198], [8.238, 2.428, 11.113], [0.018, 2.976, 14.004], [3.788, 9.513, 8.317], [1.086, 4.467, 8.225], [6.609, 2.054, 5.664], [2.963, 7.455, 6.346], [3.844, 7.276, 11.366], [4.731, 3.863, 6.039], [4.607, 3.776, 10.398], [3.523, 4.268, 9.316], [4.02, 1.155, 5.51], [2.931, 5.995, 11.544], [10.055, 6.743, 13.826], [5.688, 8.97, 11.71], [8.201, 5.135, 7.346], [9.337, 1.757, 5.916], [6.716, 5.608, 6.777], [10.311, 1.829, 12.818], [8.079, 3.522, 7.373], [2.84, 0.066, 7.548], [6.01, 0.874, 8.539], [2.512, 2.976, 9.204], [5.057, 2.26, 6.197], [9.622, 5.495, 6.575], [9.701, 1.789, 11.313], [6.8, 1.805, 11.552], [3.342, 8.028, 7.823], [1.396, 0.926, 5.469], [5.08, 5.308, 6.764], [1.745, 9.495, 13.354], [0.692, 7.056, 14.942], [7.493, 1.018, 7.86], [1.777, 0.296, 14.256], [3.831, 5.007, 12.574], [1.676, 6.366, 6.363], [2.62, 5.373, 10.121], [7.013, 8.072, 12.04], [0.036, 2.752, 10.285], [4.261, 6.503, 5.966], [3.638, 9.516, 9.953], [0.041, 4.298, 13.058], [0.707, 5.04, 6.713], [9.715, 9.236, 11.342], [0.707, 1.94, 7.741], [3.422, 2.434, 12.535], [5.08, 1.998, 7.81], [7.07, 0.761, 12.722], [8.925, 4.623, 20.992], [5.279, 2.124, 18.343], [7.21, 7.717, 16.626], [3.673, 2.036, 22.098], [7.173, 2.037, 22.1], [3.256, 2.07, 16.553], [5.422, 5.985, 22.473], [8.929, 3.542, 17.039], [1.93, 4.871, 18.831], [5.517, 4.71, 14.898], [8.858, 10.182, 18.773], [8.816, 9.154, 16.888], [0.169, 8.759, 20.716], [8.926, 3.181, 22.522], [3.673, 8.758, 20.713], [3.644, 9.831, 16.805], [6.936, 10.184, 17.026], [3.677, 6.037, 20.514], [8.654, 10.09, 15.216], [0.189, 10.11, 16.993], [7.167, 8.757, 20.715], [8.918, 9.871, 20.999], [7.171, 6.039, 20.514], [8.919, 0.737, 22.472], [1.94, 10.056, 18.804], [1.813, 9.005, 17.001], [5.421, 9.875, 21.002], [7.178, 3.508, 20.706], [1.922, 3.178, 22.516], [0.083, 1.033, 18.462], [1.92, 2.143, 18.655], [1.769, 3.462, 17.033], [3.603, 4.691, 16.795], [0.174, 6.039, 20.513], [5.426, 4.625, 20.991], [5.422, 0.74, 22.479], [0.17, 7.282, 22.102], [9.005, 7.422, 18.438], [3.672, 7.283, 22.102], [7.284, 2.353, 16.661], [8.917, 8.427, 22.527], [4.845, 7.287, 15.638], [7.293, 6.252, 18.382], [5.509, 4.915, 18.858], [6.609, 6.383, 15.156], [0.172, 2.035, 22.096], [1.921, 5.983, 22.469], [3.676, 3.507, 20.704], [1.921, 0.736, 22.469], [0.169, 0.788, 20.513], [5.334, 1.625, 14.975], [7.077, 1.129, 18.428], [7.168, 7.282, 22.103], [8.891, 4.894, 18.84], [0.164, 6.232, 18.319], [1.921, 9.87, 20.997], [5.426, 8.866, 17.153], [3.78, 5.92, 18.434], [5.284, 10.095, 18.878], [8.817, 2.217, 18.665], [2.103, 7.31, 18.018], [0.085, 2.336, 16.967], [3.679, 0.788, 20.515], [1.921, 8.426, 22.525], [3.602, 0.955, 18.34], [0.106, 4.854, 16.912], [7.169, 0.788, 20.516], [0.174, 3.508, 20.702], [5.418, 8.43, 22.531], [1.925, 4.622, 20.991], [8.922, 5.985, 22.471], [5.424, 3.183, 22.517], [3.175, 9.435, 12.566], [1.734, 5.861, 15.118], [7.445, 1.19, 14.694], [1.66, 8.363, 14.609], [0.052, 7.584, 16.37], [3.283, 1.63, 14.41], [9.145, 2.968, 14.91], [5.286, 3.151, 16.426], [3.675, 5.642, 14.797], [5.997, 3.064, 12.259]]}, "structure_after_r2SCAN": {"cell_angstrom": [10.5, 10.5, 28.0], "elements": "O O Si O O O O O O Si Si O Si Si Si O O O Si O O O Si O O O Si Si O O Si O O O Si O Si O O Si O O O O O Si O Si O Si Si O O Si Si Si O O O O O Si O O O O Si Si O O O O Hf O O Hf Hf O O Hf O O O Hf O O O O O O O O O Hf O O O Hf Hf O O Hf O Hf O O Hf O Hf O Hf O O O Hf O Hf Hf O O O O O Hf Hf O Hf Hf Hf Hf O O O O O O Hf O O O O Hf O O O O In O O In O In In O", "tags": "0111101110000010111110111110000101101110001000100110001101101110110101012112212111112221121122221122211112222121211112222211211211111122112222221111111111", "positions_angstrom": [[4.499, 5.243, 8.293], [1.182, 2.888, 14.712], [4.332, 3.424, 11.926], [6.66, 7.021, 13.223], [4.978, 7.061, 18.145], [5.368, 9.921, 8.123], [7.224, 4.92, 16.411], [9.518, 0.22, 10.642], [9.293, 5.786, 11.197], [0.792, 3.009, 8.944], [7.914, 2.068, 6.669], [8.447, 5.785, 8.803], [2.76, 0.124, 5.929], [0.438, 2.083, 6.159], [8.567, 6.723, 10.102], [2.792, 8.955, 5.516], [1.288, 6.184, 12.115], [9.479, 8.099, 10.036], [-0.223, 5.661, 12.435], [7.073, 7.129, 10.597], [0.355, 9.091, 12.181], [0.823, 3.657, 5.774], [3.925, 8.873, 11.387], [6.035, 1.161, 10.134], [8.198, 8.871, 12.126], [8.117, 2.474, 11.038], [-0.229, 2.85, 13.871], [3.788, 9.513, 8.317], [1.086, 4.467, 8.225], [6.609, 2.054, 5.664], [2.963, 7.455, 6.346], [3.589, 7.305, 11.485], [4.731, 3.863, 6.039], [4.573, 3.773, 10.371], [3.507, 4.278, 9.284], [4.02, 1.155, 5.51], [2.747, 5.966, 11.478], [9.778, 6.635, 13.663], [5.502, 8.945, 11.748], [8.201, 5.135, 7.346], [9.337, 1.757, 5.916], [6.716, 5.608, 6.777], [10.155, 1.701, 12.695], [8.079, 3.522, 7.373], [2.84, 0.066, 7.548], [6.01, 0.874, 8.539], [2.488, 2.976, 9.236], [5.057, 2.26, 6.197], [9.622, 5.495, 6.575], [9.547, 1.752, 11.198], [6.704, 1.813, 11.504], [3.342, 8.028, 7.823], [1.396, 0.926, 5.469], [5.08, 5.308, 6.764], [1.496, 9.425, 13.278], [0.412, 6.912, 14.769], [7.493, 1.018, 7.86], [1.445, 0.178, 14.241], [3.631, 4.936, 12.472], [1.676, 6.366, 6.363], [2.605, 5.43, 10.004], [6.828, 8.018, 11.953], [-0.042, 2.708, 10.23], [4.261, 6.503, 5.966], [3.561, 9.507, 9.943], [-0.221, 4.172, 12.931], [0.707, 5.04, 6.713], [9.515, 9.217, 11.252], [0.707, 1.94, 7.741], [3.257, 2.378, 12.424], [5.08, 1.998, 7.81], [7.018, 0.704, 12.588], [8.567, 4.292, 20.752], [4.966, 1.815, 18.143], [6.896, 7.441, 16.408], [3.316, 1.705, 21.857], [6.816, 1.706, 21.859], [2.97, 1.841, 16.383], [5.065, 5.654, 22.232], [8.618, 3.29, 16.839], [1.588, 4.57, 18.606], [5.209, 4.465, 14.718], [8.489, 9.876, 18.536], [8.501, 8.877, 16.655], [-0.188, 8.429, 20.476], [8.568, 2.85, 22.281], [3.315, 8.428, 20.473], [3.317, 9.566, 16.58], [6.589, 9.926, 16.746], [3.32, 5.706, 20.274], [8.38, 9.834, 15.008], [-0.135, 9.846, 16.797], [6.81, 8.427, 20.474], [8.56, 9.541, 20.759], [6.814, 5.708, 20.274], [8.561, 0.406, 22.232], [1.618, 9.75, 18.597], [1.493, 8.746, 16.815], [5.063, 9.544, 20.762], [6.82, 3.178, 20.466], [1.565, 2.848, 22.275], [-0.252, 0.761, 18.24], [1.59, 1.827, 18.455], [1.452, 3.194, 16.858], [3.26, 4.452, 16.575], [-0.184, 5.709, 20.272], [5.068, 4.294, 20.75], [5.064, 0.409, 22.238], [-0.188, 6.951, 21.862], [8.665, 7.115, 18.226], [3.314, 6.952, 21.862], [6.971, 2.099, 16.462], [8.56, 8.096, 22.286], [4.555, 7.071, 15.363], [6.957, 5.969, 18.152], [5.155, 4.604, 18.605], [6.316, 6.128, 14.925], [-0.186, 1.705, 21.856], [1.563, 5.652, 22.228], [3.318, 3.176, 20.464], [1.564, 0.406, 22.229], [-0.188, 0.457, 20.273], [5.037, 1.373, 14.798], [6.755, 0.823, 18.206], [6.81, 6.952, 21.863], [8.54, 4.59, 18.614], [-0.16, 5.96, 18.105], [1.563, 9.54, 20.757], [5.096, 8.592, 16.89], [3.441, 5.653, 18.216], [4.96, 9.773, 18.64], [8.49, 1.912, 18.448], [1.777, 7.027, 17.806], [-0.227, 2.082, 16.766], [3.322, 0.457, 20.275], [1.564, 8.095, 22.285], [3.284, 0.666, 18.119], [-0.217, 4.61, 16.695], [6.811, 0.458, 20.276], [-0.184, 3.178, 20.462], [5.061, 8.099, 22.291], [1.568, 4.292, 20.75], [8.564, 5.654, 22.23], [5.066, 2.852, 22.277], [2.968, 9.514, 12.546], [1.433, 5.718, 14.946], [7.144, 0.94, 14.583], [1.389, 8.22, 14.46], [-0.265, 7.371, 16.191], [3.021, 1.44, 14.226], [8.886, 2.816, 14.741], [4.985, 2.926, 16.252], [3.359, 5.414, 14.632], [5.855, 2.998, 12.264]]}, "run_times": ["melt and quench of 2 cells with the learned potential PET-MAD, 64 runs (154 atoms): 1,990 to 5,156 s each on 4 vCPUs (AMD EPYC, Intel Xeon).", "r²SCAN relaxation, 127 runs (154 atoms): 94 to 569 s each on 16 vCPUs (AMD EPYC, Intel Xeon).", "HSE06 single point, 4 runs (154 atoms): 332 to 412 s each on 16 vCPUs (AMD EPYC)."]}